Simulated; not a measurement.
{"formula": "Rb3Tl3BaI8", "space_group": "R-3m", "property": "relaxed structure and formation energy", "method": {"name": "r²SCAN+rVV10", "program": "our DFT code"}, "notes": ["A learned potential took the relaxation's first steps, and DFT finished it. No distortion of lower symmetry was looked for, except any that an order of spins or orbitals brings, so the crystal may be unstable against one.", "The values with spin–orbit coupling rest on a further run, with no atom moved. All the others leave it out. In our tests on six compounds, our DFT code and VASP differed by 0.01 eV per atom on average in the coupling's effect on the formation energy.", "The hull is built from a list of measured and predicted phases of these elements, in the same method. Most of those were relaxed by a learned potential and then loosely by DFT, which in a few left the potential's cell as it was.", "Without spin–orbit coupling, which lowers free atoms of Tl, Pb, Bi and Po, the cohesive energy is too high.", "A label such as I1 counts that element's sites, in the structure's order.", "Our list of phases has no other structure of this formula, so none was compared.", "Without spin–orbit coupling, the gap in r²SCAN+rVV10 of a halide of Tl or Pb is typically about 10% too narrow.", "With spin–orbit coupling a gap in r²SCAN+rVV10 is usually too narrow, so it needn't be nearer the real one than the gap without."], "values": {"formation_energy_eV_per_atom": -1.354, "energy_above_hull_meV_per_atom": 42, "cohesive_energy_eV_per_atom": 2.91, "band_gap_eV": 3.68, "gap_is_direct": false, "least_direct_gap_eV": 3.76, "density_g_per_cm3": 4.63, "volume_Å3_per_atom": 48.32, "magnetic_order": "none", "formation_energy_with_spin_orbit_eV_per_atom": -1.31, "band_gap_with_spin_orbit_eV": 3.29, "least_direct_gap_with_spin_orbit_eV": 3.36, "dimensions_of_bonding": 3, "is_polar": false, "nearest_neighbours_Å": {"Ba–I": 3.44, "Tl–I": 3.5, "Rb–I": 3.62}, "neighbours": {"Rb": "6 I (2 at 3.62 and 4 at 3.63 Å) [RbI₆ octahedron, angles 84 to 96°]", "Tl": "6 I (4 at 3.50 and 2 at 3.51 Å) [TlI₆ octahedron]", "Ba": "6 I at 3.44 Å [BaI₆ octahedron]", "I1": "3 Tl at 3.51 Å and 3 Rb at 3.62 Å", "I2": "1 Ba at 3.44 Å, 2 Tl at 3.50 Å and 2 Rb at 3.63 Å"}, "lowest_mixture_of_other_formulas": [{"formula": "TlI", "space_group": "Cmcm", "share_of_atoms": 0.4, "formation_energy_eV_per_atom": -0.724, "structure_is_from": "the Materials Project"}, {"formula": "RbI", "space_group": "Fm-3m", "share_of_atoms": 0.333, "formation_energy_eV_per_atom": -1.71, "structure_is_from": "the Materials Project"}, {"formula": "RbBa2I5", "space_group": "P2_1/c", "share_of_atoms": 0.267, "formation_energy_eV_per_atom": -2.012, "structure_is_from": "the Materials Project"}], "energy_above_that_mixture_meV_per_atom": 42}, "structure": {"cell": {"a": 9.943, "c": 25.401}, "sites": [["Rb", "9d", 0.5, 0, 0.5], ["Tl", "9e", 0.5, 0, 0], ["Ba", "3a", 0, 0, 0], ["I", "6c", 0, 0, 0.2537], ["I", "18h", 0.1637, 0.8363, 0.0777]], "relaxed_in": "r²SCAN+rVV10", "before_relaxation": {"source": "a calculated one from the Alexandria database", "space_group": "R-3m", "cell": {"a": 10.22, "c": 25.883}, "sites": [["Rb", "9d", 0.5, 0, 0.5], ["Tl", "9e", 0.5, 0, 0], ["Ba", "3a", 0, 0, 0], ["I", "6c", 0, 0, 0.2537], ["I", "18h", 0.161, 0.839, 0.0763]]}}, "notes_on_the_results": {"notes": ["Through its 6 I, Tl shares edges with 4 Tl and 2 Ba. Through its 6 I, Ba shares edges with 6 Tl. That count leaves out Rb.", "The formation energy is relative to bcc Rb, hcp Tl, bcc Ba and solid I₂.", "No moments survive from a start with parallel spins.", "The band gap is indirect, from the zone-boundary point k = (0.5, 0, 0.5) to the zone-boundary point k = (0, 0, 1.5). The least direct gap lies at the zone-boundary point k = (0, 0, 1.5). Here k is in the reciprocal axes of the conventional cell."], "on_the_method": {"known_error": "On compounds with a large volume per atom in our tests, it missed measured formation enthalpies by 0.06 eV per atom and volumes by 1.7% on average. Its competing phases and elements may have used any of our builds. Put on one zero, their energies agreed within 0.13 meV per atom in nine of ten, but about one magnetic run in fifty ended in another state."}}, "run_times": {"relaxation_and_ground_state": ["The learned potential PET-MAD, first guess at the structure, which DFT may not use (15 atoms): 14 s on 4 vCPUs (AMD EPYC).", "Our DFT code, r²SCAN+rVV10 single point, 2 runs (15 atoms): 18 s (2×2×2 k-mesh) and 37 s (16 k-points, spin-polarised) on 4 vCPUs (Intel Xeon).", "Our DFT code, r²SCAN+rVV10 relaxation, 2 runs (15 atoms): 13 s (4×4×4 k-mesh, 2 steps) and 19 s (16 k-points, 6 steps) on 16 vCPUs (Intel Xeon).", "Our DFT code, r²SCAN+rVV10 single point with band energies, 2 runs (15 atoms, 16 k-points): 18 s (bands at 26 k-points) and 19 s (bands at 31 k-points) on 16 vCPUs (Intel Xeon).", "Our DFT code, r²SCAN+rVV10 single point with band energies (15 atoms, 16 k-points, bands at 7 k-points): 30 s on 4 vCPUs (Intel Xeon).", "Our DFT code, r²SCAN+rVV10+SOC single point with band energies, 2 runs (15 atoms, 2×2×2 k-mesh): 18 s (bands at 7 k-points) and 26 s (with a search for the band edges over many further k-points) on 16 vCPUs (Intel Xeon).", "Together these used 37 vCPU-minutes."]}}